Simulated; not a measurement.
{"formula": "MnPtSbO6", "space_group": "Pc", "property": "orbital make-up of the electronic states", "method": {"name": "r²SCAN+U (U = 1.7 eV on Mn), with Löwdin's projections of the states", "program": "our DFT code", "known_error": "In our tests on eleven compounds of Cr to Ni, VASP's U, which acts on other orbitals than our DFT code's, gave the d states 1 to 9 points more of the valence edge, in one made the lowest empty state another band's, and moved the d states' centre up by up to 0.4 eV and the anion's p down by up to 0.6 in the five where those were compared, while another choice of orbitals often changes a share by 10 to 60% of itself."}, "notes": ["Our DFT code projects the states on free atoms' orbitals, made orthogonal by Löwdin's method, and our own script averages over energy, so counts and shares are approximate.", "A shell's centre is the mean energy of the middle 80% of its filled states, over all its element's atoms, and its marks are the means around their 10% and 90% points. Its count includes its share of the bonds, so a formally empty shell has one too.", "What a shell has below the lowest energy that is counted, as in the 2s bands of N, O and F, is left out, so its count can be short.", "Energies are from the valence-band top, and states are counted down to −12 eV, or −17 for Sb 5s. A shell may have gaps between its marks, so its centre is a mean and needn't be a level. Weight in a distant band can pull a mark far out, and the centre too.", "The U lowers the filled states of the shell that it acts on and raises the empty ones, so these figures depend on its size.", "The shares of the highest filled and the lowest empty state are means over any states that are degenerate with them. Those within 0.3 eV can differ, since a flatter band nearby can outweigh that state.", "The rest of the states lies in shells that aren't named, such as most elements' outer s, or in no orbital, as between the atoms. Most metals' empty p shells aren't projected on, so their neighbours' counts and shares take in part of that weight.", "These states are calculated without spin–orbit coupling, which would split Pt 5d and Sb 5p.", "The remaining notes are on the crystal's structure and ground state.", "In our tests on oxides, the gap in r²SCAN with a U missed measured ones by 0.5 eV on average, and was about as often too wide as too narrow.", "r²SCAN+U can choose the wrong magnetic order, or give one to a crystal that really has none."], "caution": "The crystal's structure or ground state is in some doubt; see the notes after the results.", "structure": {"cell": {"a": 4.599, "b": 4.603, "c": 10.301, "beta": 114.88}, "sites": [["Mn", "2a", 0, 0.2488, 0], ["Pt", "2a", 0.3324, 0.2391, 0.3342], ["Sb", "2a", 0.665, 0.2629, 0.6681], ["O", "2a", 0.0229, 0.0729, 0.8351], ["O", "2a", 0.3105, 0.4483, 0.5018], ["O", "2a", 0.3619, 0.0401, 0.1679], ["O", "2a", 0.6364, 0.4602, 0.8319], ["O", "2a", 0.6959, 0.0611, 0.5022], ["O", "2a", 0.9728, 0.4272, 0.1634]], "relaxed_in": "r²SCAN+U (U = 1.7 eV on Mn)", "starting_structure": "a guess, made by putting other elements into another crystal's structure, and relaxing or resizing it with learned potentials"}, "values": {"filled_shells": {"Mn 3d": {"electrons_per_atom": 4.9, "centre_eV": -4.16, "lower_mark_eV": -6.6, "upper_mark_eV": -1.2}, "Pt 5d": {"electrons_per_atom": 7.6, "centre_eV": -4.21, "lower_mark_eV": -7.5, "upper_mark_eV": -0.9}, "Sb 5s": {"electrons_per_atom": 0.7, "centre_eV": -9.42, "lower_mark_eV": -10.2, "upper_mark_eV": -4.5}, "Sb 5p": {"electrons_per_atom": 1.0, "centre_eV": -6.24, "lower_mark_eV": -8.0, "upper_mark_eV": -2.9}, "O 2p": {"electrons_per_atom": 5.0, "centre_eV": -4.26, "lower_mark_eV": -7.5, "upper_mark_eV": -1.5}}, "shares_within_0.3_eV_of_the_valence_band_top_percent": {"O 2p": 45, "Mn 3d": 37, "Pt 5d": 10, "Sb 5p": 1, "Sb 5s": 1, "the rest": 6}, "shares_within_0.3_eV_of_the_conduction_band_bottom_percent": {"Mn 3d": 46, "O 2p": 30, "Pt 5d": 10, "Sb 5s": 2, "Sb 5p": 2, "the rest": 10}, "shares_of_the_highest_filled_state_percent": {"O 2p": 47, "Mn 3d": 36, "Pt 5d": 10, "Sb 5p": 1, "the rest": 6}, "shares_of_the_lowest_empty_state_percent": {"Mn 3d": 43, "O 2p": 24, "Pt 5d": 15, "Sb 5s": 3, "Sb 5p": 2, "the rest": 13}, "other_spins_edge_below_the_valence_band_top_eV": 0.46, "other_spins_edge_above_the_conduction_band_bottom_eV": 0.73, "top_and_bottom_have_opposite_spins": false}, "ground_state": {"method": "r²SCAN+U", "program": "our DFT code", "energy_above_hull_meV_per_atom": 16, "magnetic_order": "ferromagnetic"}, "notes_on_the_results": {"notes": ["The remaining notes are on the crystal's structure and ground state.", "The electrons with a U may settle in several states, and this is the lowest that a search found in this cell."]}, "run_times": {"this_property": ["Our DFT code, r²SCAN+U single point with density of states (18 atoms, 147 k-points, 864-point k-mesh for the density of states, spin-polarised): 1.9 min on 16 vCPUs (AMD EPYC)."]}}